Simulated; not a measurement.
{"formula": "MnRh2Pt", "space_group": "P4/mmm", "property": "magnetic ground state among collinear orders", "method": {"name": "r²SCAN", "program": "dft", "known_error": "On metals of V to Ni other than oxides and halides in our tests, it told rightly whether a magnet has a net moment or is an antiferromagnet in 82 of 96, made strong magnets' net moments 14% too large on average, and gave moments to 13 of 22 that have no magnetic order. Its competing phases and elements may have used any of our builds. Put on one zero, their energies agreed within 0.13 meV per atom in nine of ten, but about one magnetic run in fifty ended in another state."}, "notes": ["The moments are spins alone, and a site's is that within a sphere whose radius is about 0.4 of its atom's shortest bond.", "The values with spin–orbit coupling rest on a further run, with no atom moved and the spins started along c. All the others leave it out.", "Plain r²SCAN's moments in the antiferromagnetic metals that we tested were about right where the measured ones are large, but 1 to 2 μB too high where those are about 2 μB or less. Plain r²SCAN also gives moments, small or large, to many metals that have no magnetic order."], "caution": "Some of these results are doubtful; see the notes after them.", "structure": {"cell": {"a": 3.845, "c": 3.825}, "sites": [["Mn", "1a", 0, 0, 0], ["Rh", "2e", 0, 0.5, 0.5], ["Pt", "1c", 0.5, 0.5, 0]], "relaxed_in": "r²SCAN", "starting_structure": "a calculated one from the Open Quantum Materials Database"}, "values": {"magnetic_order": "antiferromagnetic", "kind_of_order_is_decided_in_this_method": true, "net_moment_μB_per_formula_unit": 0.0, "site_moments_μB": {"Mn": [3.88, -3.88], "Rh": [0.17, -0.17, 0.0]}, "with_spin_orbit": {"sizes_of_spin_moments_μB": {"Mn": 3.86, "Rh": {"from": 0.0, "to": 0.17}}}, "without_it_on_the_same_k_points": {"sizes_of_spin_moments_μB": {"Mn": 3.87, "Rh": {"from": 0.0, "to": 0.2}}}, "list_of_orders": [{"order": "the ground state's order (spins opposed in 1/3 of the Mn–Mn pairs at 3.84 Å)", "energy_meV_per_magnetic_atom": -124}, {"order": "spins opposed in 2/3 of the Mn–Mn pairs at 3.84 Å", "energy_meV_per_magnetic_atom": -72}, {"order": "spins opposed in all of the Mn–Mn pairs at 3.84 Å", "energy_meV_per_magnetic_atom": -4.3}, {"order": "parallel spins", "energy_meV_per_magnetic_atom": 0}]}, "ground_state": {"method": "r²SCAN", "program": "dft", "energy_above_hull_meV_per_atom": 34}, "notes_on_the_results": {"notes": ["By their coarse meshes of k-points, the list's energies can be several meV off.", "Spins are parallel out to 3.82 Å, and opposed in half of the Mn–Mn pairs at 3.84 Å and in 2/3 at 5.43 Å. The spins form alternating (100) layers, 3.8 Å apart.", "This is the lowest state found from six collinear starts. The list's distances and energies, per Mn, are from rougher runs with fewer k-points, on the structure relaxed from parallel spins. With the two compared states relaxed and with the full k-points, this state lies 120 meV per Mn below parallel spins. The list leaves out further states, from −61 up."]}}